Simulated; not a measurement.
{"formula": "PbCdOCl2", "space_group": "P2_1/c", "property": "band gap under pressure", "method": {"name": "r²SCAN, from cells of slightly less and more volume with the shape and atoms relaxed, at 0 K", "program": "dft", "known_error": "In our tests of r²SCAN on nine mostly stiff crystals without moments, the gap's dE/d ln V was on average 1.0 eV from the measured one and its dE/dP 7 meV per GPa, though a soft crystal's error per GPa can be many times that."}, "notes": ["The slopes leave out spin–orbit coupling, which can change them.", "The remaining notes are on the crystal's structure and ground state.", "The gap in r²SCAN is typically 20 to 30% too narrow, by our tests.", "With spin–orbit coupling a gap in r²SCAN is usually too narrow, so it needn't be nearer the real one than the gap without."], "structure": {"cell": {"a": 6.37, "b": 12.135, "c": 5.972, "beta": 95.63}, "sites": [["Pb", "4e", 0.1719, 0.1444, 0.3228], ["Cd", "4e", 0.4676, 0.6514, 0.6263], ["O", "4e", 0.3518, 0.2456, 0.5933], ["Cl", "4e", 0.0892, 0.6565, 0.7091], ["Cl", "4e", 0.3792, 0.5389, 0.2353]], "relaxed_in": "r²SCAN", "starting_structure": "a calculated one from the Open Quantum Materials Database"}, "values": {"gap_slope_with_pressure_meV_per_GPa": -54.5, "gap_slope_with_log_volume_eV": 1.63, "least_direct_gap_slope_with_log_volume_eV": 1.64, "hydrostatic_bulk_modulus_GPa": 29.8}, "ground_state": {"method": "r²SCAN", "program": "dft", "energy_above_hull_meV_per_atom": 1, "band_gap_eV": 3.78, "band_gap_with_spin_orbit_eV": 3.6, "magnetic_order": "none"}, "notes_on_the_results": {"notes": ["With 2% less and more volume (steps of 0.02 in ln V), and the shape and atoms relaxed, the pressure changes by +0.64 and −0.56 GPa, which is a bulk modulus of 29.8 GPa. Each 1% of volume changes a by 0.23%, b by 0.52% and c by 0.24%, and the angles too.", "The r²SCAN gap changes by −36 meV when squeezed and by +29 meV when stretched, so dE/d ln V is 1.63 eV and dE/dP is −54.5 meV per GPa.", "The gap stays direct, so the least direct gap has nearly the same slope."]}, "run_times": {"this_property": ["r²SCAN relaxation in a fixed cell, 7 runs (20 atoms, 84 k-points): from 14 s (1 step) to 37 s (4 steps) on 16 vCPUs (AMD EPYC), summing to 3.3 min.", "r²SCAN single point with band energies, 3 runs (20 atoms, bands at 36 k-points): from 10 s (20 k-points) to 13 s (24 k-points) on 16 vCPUs (AMD EPYC), summing to 34 s.", "Together these used 62 vCPU-minutes."]}}